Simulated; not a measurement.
{"series": "Added Cl atoms in amorphous In–Ga–Zn oxide (In:Ga:Zn = 1:4:1)", "what_changes": "the site", "about": "These values are gathered from the members' own records, and the series may have further members that aren't given here. A pair of members is compared in the methods that have both. The methods disagree on it if two put it in opposite orders, each by more than any stated margin, and it's otherwise too close to tell if one is within that margin. Signs are counted likewise. A percentage is null where the mean size is within the margin. Agreement between methods doesn't show that they're right.", "quantities": [{"quantity": "the formation energy at charge −1, in eV", "methods_and_checks": ["Plane-wave PAW DFT in our DFT code, in periodic amorphous cells of about 72 metal atoms that a learned potential quenched and r²SCAN relaxed. r²SCAN found the structures, and the hybrids are single points there. DD-PBE0 has 1/ε∞ of exact exchange, and HISS is a double range-separated hybrid. Each site is an O that was chosen at random, apart from its cell's others. \"HSE06, relaxed\" is no single point, but has each structure converged again in HSE06. At each charge DFT relaxed starting structures about the site. Where a first round of those gave a form of the wanted sort, with an even number of electrons, a learned potential proposed more. The lowest form of that sort was taken, which needn't be the lowest in the cell. Where hops were searched, it then settled, step by step, into any lower minimum that it reaches with its charge kept, either over less than 0.2 eV or, if that minimum is no hop away, by a way no higher than its lowest hop. The film wasn't annealed about it. Only the ion Cl⁻ was searched, between the film's atoms or in the place of an O that it pushes out. The first starts lay within about 3.5 Å of the chosen O, and were followed wherever they relaxed to. A formation energy has the Fermi level at the same method's conduction edge, counts Cl from ½Cl₂ at rest, and has Kumagai and Oba's correction for a charge's images. A site that has no such form, as one that traps nothing, has no value. At 30 sites of ten such defects in three compositions, r²SCAN's search was repeated with up to twice the starts and other random shakes. Of their 55 forms, 51 kept their energy within 0.05 eV. The other four differed by 0.3 to 0.5 eV (20 to 35% of r²SCAN's mean gap), two each way, so a search can miss a lower form. In cells four times as large, relaxed again in r²SCAN at the lower cutoff and with no new search, 55 formation energies moved by 0.13 eV, and 39 levels by 0.12 (root mean squares; both about 9% of that gap). Those of charged added O, of two holes and of two trapped electrons moved by up to 0.5. At the same structures, 16 r²SCAN levels differed in VASP by 0.04 eV, and 47 formation energies by 0.08 (root mean squares; 3 and 6% of that gap). No energy or level of this defect in an amorphous film was compared with a measurement, so those and their trends with composition are unchecked. In crystals, the enthalpies of making ZnCl₂, GaCl₃ and InCl₃ from their metals' oxides and Cl₂, with O₂ given off, were compared with measured ones, at 298 K and with r²SCAN's harmonic modes. HSE06's were 0.06 eV off for each Cl (a root mean square; 25% of these small enthalpies), within our bar of 0.2 eV, r²SCAN's 28%, DD-PBE0's 24% and HISS's 9%. HSE06's changes between metals were off by 12% of the measured changes, within our bar of 50%. None has dispersion, which would lower these open crystals, so errors may cancel there. HSE06's gap of amorphous InGaZnO₄ is 21% under measured ones, and DD-PBE0's and HISS's are 8 to 9% over."], "members": [{"member": "cell 1, site 158", "note": "Its own metals are Zn2. A form of it settled lower while its hops were searched.", "r²SCAN": -1.78, "HSE06": -1.73, "DD-PBE0": -2.31, "HISS": -2.44, "HSE06, relaxed": -1.76}, {"member": "cell 2, site 164", "note": "Its own metals are Ga.", "r²SCAN": -0.79, "HSE06": -0.68, "DD-PBE0": -1.24, "HISS": -1.28, "HSE06, relaxed": -0.71}, {"member": "cell 3, site 134", "note": "Its own metals are InZn2. A form of it settled lower while its hops were searched.", "r²SCAN": -1.05, "HSE06": -1.04, "DD-PBE0": -1.62, "HISS": -1.66, "HSE06, relaxed": -1.06}, {"member": "cell 4, site 108", "note": "Its own metals are InGa2.", "r²SCAN": -0.26, "HSE06": -0.15, "DD-PBE0": -0.69, "HISS": -0.67, "HSE06, relaxed": -0.18}, {"member": "cell 5, site 133", "note": "Its own metals are InGa.", "r²SCAN": -0.75, "HSE06": -0.74, "DD-PBE0": -1.33, "HISS": -1.39, "HSE06, relaxed": -0.76}, {"member": "cell 6, site 131", "note": "Its own metals are InGa.", "r²SCAN": -1.81, "HSE06": -1.7, "DD-PBE0": -2.26, "HISS": -2.27, "HSE06, relaxed": -1.73}, {"member": "cell 7, site 161", "note": "Its own metals are In2Zn. A form of it settled lower while its hops were searched.", "r²SCAN": -0.71, "HSE06": -0.56, "DD-PBE0": -1.14, "HISS": -1.27, "HSE06, relaxed": -0.61}, {"member": "cell 8, site 91", "note": "Its own metals are In2Ga.", "r²SCAN": -0.87, "HSE06": -0.75, "DD-PBE0": -1.29, "HISS": -1.31, "HSE06, relaxed": -0.77}], "agreement": {"margin": 0.05, "all methods": {"on_each_member's_sign": {"agree": 8, "disagree": 0}, "on_each_pair's_order": {"agree": 21, "disagree": 1, "too_close_to_tell": 6}}, "HSE06 against r²SCAN": {"on_each_member's_sign": {"agree": 8, "disagree": 0}, "on_each_pair's_order": {"agree": 24, "disagree": 0, "too_close_to_tell": 4}, "mean_difference": 0.0838, "mean_absolute_difference_as_percent_of_the_mean_size": 8.4, "mean_absolute_difference_in_changes_between_members_as_percent_of_their_mean_size": 10.0}, "DD-PBE0 against r²SCAN": {"on_each_member's_sign": {"agree": 8, "disagree": 0}, "on_each_pair's_order": {"agree": 23, "disagree": 0, "too_close_to_tell": 5}, "mean_difference": -0.482, "mean_absolute_difference_as_percent_of_the_mean_size": 48.1, "mean_absolute_difference_in_changes_between_members_as_percent_of_their_mean_size": 12.3}, "HISS against r²SCAN": {"on_each_member's_sign": {"agree": 8, "disagree": 0}, "on_each_pair's_order": {"agree": 21, "disagree": 1, "too_close_to_tell": 6}, "mean_difference": -0.534, "mean_absolute_difference_as_percent_of_the_mean_size": 53.2, "mean_absolute_difference_in_changes_between_members_as_percent_of_their_mean_size": 19.0}, "HSE06, relaxed against r²SCAN": {"on_each_member's_sign": {"agree": 8, "disagree": 0}, "on_each_pair's_order": {"agree": 24, "disagree": 0, "too_close_to_tell": 4}, "mean_difference": 0.055, "mean_absolute_difference_as_percent_of_the_mean_size": 6.0, "mean_absolute_difference_in_changes_between_members_as_percent_of_their_mean_size": 8.7}}}, {"quantity": "the barrier of the lowest hop found at charge −1 (Cl moves to another place), in eV", "methods_and_checks": ["Plane-wave PAW DFT in our DFT code, in periodic amorphous cells of about 72 metal atoms that a learned potential quenched and r²SCAN relaxed. r²SCAN found the structures, and the hybrids are single points there. DD-PBE0 has 1/ε∞ of exact exchange, and HISS is a double range-separated hybrid. Each site is an O that was chosen at random, apart from its cell's others. \"HSE06, relaxed\" is no single point, but has each structure converged again in HSE06. At each charge DFT relaxed starting structures about the site. Where a first round of those gave a form of the wanted sort, with an even number of electrons, a learned potential proposed more. The lowest form of that sort was taken, which needn't be the lowest in the cell. Where hops were searched, it then settled, step by step, into any lower minimum that it reaches with its charge kept, either over less than 0.2 eV or, if that minimum is no hop away, by a way no higher than its lowest hop. The film wasn't annealed about it. Only the ion Cl⁻ was searched, between the film's atoms or in the place of an O that it pushes out. The first starts lay within about 3.5 Å of the chosen O, and were followed wherever they relaxed to. A hop moves the defect by over 1.5 Å, or changes which anions are bonded to each other. It keeps its charge all the way, and in r²SCAN has a barrier back of at least 0.15 eV. Ways on which the charge leaves for a band weren't aimed at, and don't count. A move of under 2.5 Å counts only if the ion both loses a metal and gains one. Changing places with an O was hardly searched. A hop may only cross the void that it's in, and leaving that can take several times as much, so the lowest doesn't show how mobile it is. A hop's barrier is r²SCAN's highest saddle over the start, with no zero-point energy or correction for images. Where it has several, those within 0.1 eV of that one were tested too, and some lower ones, as where its prefactor is large. Its rate adds the waiting time over any of them that lengthens the wait by a quarter or more in some method. An untested one may still be the slowest. A rate is along that one way, and counts no time in any minimum but the start. A hop's end may fall further. A single hop may be undone, so these aren't the activation energies of diffusion. A hop is a site's lowest of its sort in r²SCAN, even where the defect would sooner ionise. A site has no value where none of that sort was converged, and may have none where its search suggests a lower one, so those that have one needn't be typical. Nor has it one in a method in which the hop is shallow, with a filled level at its start or a counted saddle over the conduction edge or within 0.3 eV of it. Of a site's hops that end with the same sort of bonds among anions, only the lowest counts, and none does where a lower way was left unjoined. At 14 sites of seven such defects in two compositions, r²SCAN's search was repeated with about twice the starts and paths. Two, of F and Cl in an O's place, found lower starts and hadn't ended. Of the others' 14 lowest barriers, eight stayed within 0.05 eV, and six fell, by 3 to 23%, so a lower hop is often missed. Converged again in cells four times as large, in r²SCAN at the lower cutoff, 13 barriers moved by 0.06 eV (root mean square; 4% of their mean), and one of them by about 20%. Another, which moves 26 atoms, didn't converge there. At the same structures, 94 r²SCAN barriers, none of them O₂'s, differed in VASP by 0.05 eV (root mean square; 4% of their mean), and the oxide ion's by 9%. Against the RPA at the same structures, 131 barriers of F, Cl, N₂ and the oxide ion differed by 8% in r²SCAN, 4% in HSE06, 5% in DD-PBE0 and 14% in HISS (root mean squares, over their mean of 1.3 eV). These defects' prefactors weren't tested, and nor was the harmonic approximation. We know of no measured barrier or rate that is surely this defect's, so these values are unchecked."], "members": [{"member": "cell 1, site 158", "note": "Its own metals are Zn2. It starts from a lower form than the first search's, into which it settled.", "r²SCAN": 1.21, "HSE06": 1.21, "DD-PBE0": 1.2, "HISS": 1.26, "HSE06, relaxed": 1.21}, {"member": "cell 2, site 164", "note": "Its own metals are Ga.", "r²SCAN": 1.66, "HSE06": 1.57, "DD-PBE0": 1.58, "HISS": 1.62, "HSE06, relaxed": 1.55}, {"member": "cell 3, site 134", "note": "Its own metals are InZn2. It starts from a lower form than the first search's, into which it settled.", "r²SCAN": 0.44, "HSE06": 0.56, "DD-PBE0": 0.59, "HISS": 0.65, "HSE06, relaxed": 0.51}, {"member": "cell 5, site 133", "note": "Its own metals are InGa.", "r²SCAN": 2.06, "HSE06": 2.09, "DD-PBE0": 2.14, "HISS": 2.28, "HSE06, relaxed": 2.08}, {"member": "cell 6, site 131", "note": "Its own metals are InGa.", "r²SCAN": 1.98, "HSE06": 2.18, "DD-PBE0": 2.3, "HISS": 2.66, "HSE06, relaxed": 2.17}, {"member": "cell 7, site 161", "note": "Its own metals are In2Zn. It starts from a lower form than the first search's, into which it settled.", "r²SCAN": 0.96, "HSE06": 1.01, "DD-PBE0": 1.07, "HISS": 1.26, "HSE06, relaxed": 1.01}, {"member": "cell 8, site 91", "note": "Its own metals are In2Ga.", "r²SCAN": 1.63, "HSE06": 1.67, "DD-PBE0": 1.68, "HISS": 1.72, "HSE06, relaxed": 1.66}], "agreement": {"margin": 0.05, "all methods": {"on_each_member's_sign": {"agree": 7, "disagree": 0}, "on_each_pair's_order": {"agree": 18, "disagree": 1, "too_close_to_tell": 2}}, "HSE06 against r²SCAN": {"on_each_member's_sign": {"agree": 7, "disagree": 0}, "on_each_pair's_order": {"agree": 19, "disagree": 1, "too_close_to_tell": 1}, "mean_difference": 0.05, "mean_absolute_difference_as_percent_of_the_mean_size": 5.3, "mean_absolute_difference_in_changes_between_members_as_percent_of_their_mean_size": 15.4}, "DD-PBE0 against r²SCAN": {"on_each_member's_sign": {"agree": 7, "disagree": 0}, "on_each_pair's_order": {"agree": 19, "disagree": 1, "too_close_to_tell": 1}, "mean_difference": 0.0886, "mean_absolute_difference_as_percent_of_the_mean_size": 8.0, "mean_absolute_difference_in_changes_between_members_as_percent_of_their_mean_size": 21.5}, "HISS against r²SCAN": {"on_each_member's_sign": {"agree": 7, "disagree": 0}, "on_each_pair's_order": {"agree": 18, "disagree": 1, "too_close_to_tell": 2}, "mean_difference": 0.216, "mean_absolute_difference_as_percent_of_the_mean_size": 16.0, "mean_absolute_difference_in_changes_between_members_as_percent_of_their_mean_size": 38.0}, "HSE06, relaxed against r²SCAN": {"on_each_member's_sign": {"agree": 7, "disagree": 0}, "on_each_pair's_order": {"agree": 19, "disagree": 1, "too_close_to_tell": 1}, "mean_difference": 0.0357, "mean_absolute_difference_as_percent_of_the_mean_size": 4.7, "mean_absolute_difference_in_changes_between_members_as_percent_of_their_mean_size": 14.6}}}]}